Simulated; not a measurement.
{"formula": "TiMnCo2Ir2Al2", "space_group": "P-4m2", "property": "magnetic moments under pressure", "method": {"name": "r²SCAN, from cells of slightly less and more volume with the shape and atoms relaxed, at 0 K", "program": "dft", "known_error": "In our tests of r²SCAN on three strongly magnetic metals, the net moment's fall with pressure was within 12% of the measured one in two of them, but three times too small in YFe₂, and in 29 crystals whose d ln m/d ln V was 1 or more, another meta-GGA found no magnetic order in half, and typically differed by a factor of two in the rest."}, "notes": ["The values leave out spin–orbit coupling.", "The remaining notes are on the crystal's structure and ground state.", "r²SCAN can give a metal moments that are too large, or that the real one lacks, and can choose the wrong order."], "values": {"log_moment_slope_with_log_volume": 0.89, "hydrostatic_bulk_modulus_GPa": 206}, "structure": {"cell": {"a": 4.169, "c": 6.015}, "sites": [["Ti", "1a", 0, 0, 0], ["Mn", "1c", 0.5, 0.5, 0.5], ["Co", "2g", 0, 0.5, 0.2529], ["Ir", "2g", 0, 0.5, 0.7497], ["Al", "1b", 0.5, 0.5, 0], ["Al", "1d", 0, 0, 0.5]], "relaxed_in": "r²SCAN", "starting_structure": "a calculated one from the Open Quantum Materials Database"}, "ground_state": {"method": "r²SCAN", "program": "dft", "energy_above_hull_meV_per_atom": 0, "magnetic_order": "ferromagnetic"}, "notes_on_the_results": {"notes": ["With 2% less and more volume (steps of 0.02 in ln V), and the shape and atoms relaxed, in the same magnetic order, the pressure changes by +4.33 and −3.93 GPa, which is a bulk modulus of 206 GPa. Each 1% of volume changes a by 0.33% and c by 0.33%.", "The integral of the spin density's size, which is 0.92 μB per atom, changes by −1.75% when squeezed and by +1.83% when stretched, so d ln m/d ln V is 0.89. The net moment changes by −0.012 and +0.018 μB per formula unit."]}, "run_times": {"this_property": ["r²SCAN relaxation in a fixed cell, 5 runs (8 atoms, 810 k-points, spin-polarised): from 14 s (1 step) to 23 s (3 steps) on 16 vCPUs (AMD EPYC), summing to 88 s."]}}